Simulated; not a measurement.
{"series": "Responses to fields and strains: ZrO2 with 4 Al on cation sites and 2 anion vacancies, in a cell of 32 formula units, stress-free", "what_changes": "the dopants' arrangement", "about": "These values are gathered from the members' own records, and the series may have further members that aren't given here. A pair of members is compared in the methods that have both. The methods disagree on it if two put it in opposite orders, each by more than any stated margin, and it's otherwise too close to tell if one is within that margin. Signs are counted likewise. A percentage is null where the mean size is within the margin. Agreement between methods doesn't show that they're right.", "quantities": [{"quantity": "the polar phase's mean static permittivity", "methods_and_checks": ["DFT, for one domain at 0 K, from structures that the learned potential PET-MAD proposed. Each functional has its own relaxations. Against measurements, the static permittivity of stress-free cells in r²SCAN+rVV10 had errors of −31 to +145% (8 values) in HfO2 and its alloys and −11 to +27% (6 values) in ZrO2 and its alloys."], "members": [{"member": "in quasi-random arrangement 1", "note": "No value in r²SCAN+rVV10. It relaxed to a structure nearer to the tetragonal phase."}, {"member": "in quasi-random arrangement 2", "note": "In r²SCAN and HSE06 the polar cell lies 27 to 28% of the way from the pure phase to the tetragonal phase, so its piezoelectric constants can be far from an undistorted one's.", "r²SCAN+rVV10": 26.6, "r²SCAN": 27.6, "PBEsol": 27.5, "LDA": 26.7, "HSE06": 26.6}, {"member": "in quasi-random arrangement 3", "note": "No value in r²SCAN+rVV10. It relaxed to a structure nearer to the tetragonal phase."}, {"member": "clustered on neighbouring sites", "r²SCAN+rVV10": 29.0, "r²SCAN": 28.9, "PBEsol": 28.8, "LDA": 27.4, "HSE06": 26.9}, {"member": "filling adjacent cation planes in turn, normal to the polar phase's a axis", "note": "In every method the polar cell lies 33 to 36% of the way from the pure phase to the tetragonal phase, so its piezoelectric constants can be far from an undistorted one's. In HSE06 the polar cell would deform if it were wholly free, so its permittivity is only that of a held cell. The polar phase's ions don't respond linearly to fields of ±1 MV/cm in r²SCAN+rVV10, so its linear values may hold only for much smaller ones.", "r²SCAN+rVV10": 32.6, "PBEsol": 36.6}, {"member": "filling adjacent cation planes in turn, normal to the polar phase's b axis", "note": "In every method the polar cell lies 40 to 44% of the way from the pure phase to the tetragonal phase, so its piezoelectric constants can be far from an undistorted one's. The polar phase's ions don't respond linearly to fields of ±1 MV/cm in r²SCAN+rVV10, so its linear values may hold only for much smaller ones.", "r²SCAN+rVV10": 34.1, "r²SCAN": 31.6, "PBEsol": 32.0, "HSE06": 28.7}, {"member": "filling adjacent cation planes in turn, normal to the polar phase's c axis", "note": "In r²SCAN+rVV10, r²SCAN and HSE06 the polar cell lies 25 to 28% of the way from the pure phase to the tetragonal phase, so its piezoelectric constants can be far from an undistorted one's.", "r²SCAN+rVV10": 26.3, "r²SCAN": 26.9, "PBEsol": 27.4, "LDA": 26.4, "HSE06": 26.2}]}, {"quantity": "the polar phase's e33, in C/m²", "methods_and_checks": ["DFT, for one domain at 0 K, from structures that the learned potential PET-MAD proposed. Each functional has its own relaxations. Signs are for an axis along the polarisation, as counted from the fluorite structure. This quantity wasn't checked against measurements in HfO2 or ZrO2."], "members": [{"member": "in quasi-random arrangement 1", "note": "No value in r²SCAN+rVV10. It relaxed to a structure nearer to the tetragonal phase."}, {"member": "in quasi-random arrangement 2", "note": "In r²SCAN and HSE06 the polar cell lies 27 to 28% of the way from the pure phase to the tetragonal phase, so its piezoelectric constants can be far from an undistorted one's.", "r²SCAN": -1.29, "PBEsol": -1.13, "LDA": -1.25, "HSE06": -1.28}, {"member": "in quasi-random arrangement 3", "note": "No value in r²SCAN+rVV10. It relaxed to a structure nearer to the tetragonal phase."}, {"member": "clustered on neighbouring sites", "r²SCAN": -2.1, "PBEsol": -2.26, "LDA": -2.5, "HSE06": -1.88}, {"member": "filling adjacent cation planes in turn, normal to the polar phase's a axis", "note": "In every method the polar cell lies 33 to 36% of the way from the pure phase to the tetragonal phase, so its piezoelectric constants can be far from an undistorted one's. In HSE06 the polar cell would deform if it were wholly free. The polar phase's ions don't respond linearly to fields of ±1 MV/cm in r²SCAN+rVV10, so its linear values may hold only for much smaller ones.", "PBEsol": -1.6}, {"member": "filling adjacent cation planes in turn, normal to the polar phase's b axis", "note": "In every method the polar cell lies 40 to 44% of the way from the pure phase to the tetragonal phase, so its piezoelectric constants can be far from an undistorted one's. The polar phase's ions don't respond linearly to fields of ±1 MV/cm in r²SCAN+rVV10, so its linear values may hold only for much smaller ones.", "r²SCAN": -0.52, "PBEsol": -0.79, "HSE06": -0.5}, {"member": "filling adjacent cation planes in turn, normal to the polar phase's c axis", "note": "In r²SCAN+rVV10, r²SCAN and HSE06 the polar cell lies 25 to 28% of the way from the pure phase to the tetragonal phase, so its piezoelectric constants can be far from an undistorted one's.", "r²SCAN": -0.94, "PBEsol": -1.15, "LDA": -1.23, "HSE06": -1.11}]}, {"quantity": "the polar phase's d33 with its plane clamped, in pm/V", "methods_and_checks": ["DFT, for one domain at 0 K, from structures that the learned potential PET-MAD proposed. Each functional has its own relaxations. Signs are for an axis along the polarisation, as counted from the fluorite structure. This quantity wasn't checked against measurements in HfO2 or ZrO2."], "members": [{"member": "in quasi-random arrangement 1", "note": "No value in r²SCAN+rVV10. It relaxed to a structure nearer to the tetragonal phase."}, {"member": "in quasi-random arrangement 2", "note": "In r²SCAN and HSE06 the polar cell lies 27 to 28% of the way from the pure phase to the tetragonal phase, so its piezoelectric constants can be far from an undistorted one's.", "r²SCAN": -3.61, "PBEsol": -3.15, "LDA": -3.3, "HSE06": -3.5}, {"member": "in quasi-random arrangement 3", "note": "No value in r²SCAN+rVV10. It relaxed to a structure nearer to the tetragonal phase."}, {"member": "clustered on neighbouring sites", "note": "Its own record lists a doubt. The polar phase's softest strain has a modulus of 34 GPa in r²SCAN+rVV10, 25 GPa in r²SCAN, 42 GPa in PBEsol, 50 GPa in LDA and 23 GPa in HSE06, so the constants d that involve it are uncertain.", "r²SCAN": -8.97, "PBEsol": -7.21, "LDA": -7.31, "HSE06": -8.08}, {"member": "filling adjacent cation planes in turn, normal to the polar phase's a axis", "note": "In every method the polar cell lies 33 to 36% of the way from the pure phase to the tetragonal phase, so its piezoelectric constants can be far from an undistorted one's. In HSE06 the polar cell would deform if it were wholly free. The polar phase's ions don't respond linearly to fields of ±1 MV/cm in r²SCAN+rVV10, so its linear values may hold only for much smaller ones.", "PBEsol": -5.65}, {"member": "filling adjacent cation planes in turn, normal to the polar phase's b axis", "note": "In every method the polar cell lies 40 to 44% of the way from the pure phase to the tetragonal phase, so its piezoelectric constants can be far from an undistorted one's. The polar phase's ions don't respond linearly to fields of ±1 MV/cm in r²SCAN+rVV10, so its linear values may hold only for much smaller ones.", "r²SCAN": -1.56, "PBEsol": -2.15, "HSE06": -1.52}, {"member": "filling adjacent cation planes in turn, normal to the polar phase's c axis", "note": "In r²SCAN+rVV10, r²SCAN and HSE06 the polar cell lies 25 to 28% of the way from the pure phase to the tetragonal phase, so its piezoelectric constants can be far from an undistorted one's. The polar phase's softest strain has a modulus of 34 GPa in r²SCAN+rVV10, 22 GPa in r²SCAN, 29 GPa in PBEsol, 42 GPa in LDA and 3 GPa in HSE06, so the constants d that involve it are uncertain.", "r²SCAN": -3.23, "PBEsol": -3.12, "LDA": -3.22, "HSE06": -14.96}]}, {"quantity": "the tetragonal phase's mean static permittivity", "methods_and_checks": ["DFT, for one domain at 0 K, from structures that the learned potential PET-MAD proposed. Each functional has its own relaxations. Against measurements, the static permittivity of stress-free cells in r²SCAN+rVV10 had errors of −31 to +145% (8 values) in HfO2 and its alloys and −11 to +27% (6 values) in ZrO2 and its alloys."], "members": [{"member": "in quasi-random arrangement 1", "note": "In every method the tetragonal cell has distorted with the cell's own period, and only 38 to 43% of the Hf and Zr that could have eight bonds keep them. That can halve its permittivity.", "r²SCAN+rVV10": 26.5, "r²SCAN": 27.8, "PBEsol": 28.1, "LDA": 26.0, "HSE06": 27.2}, {"member": "in quasi-random arrangement 2", "note": "In HSE06 the tetragonal cell has distorted with the cell's own period, and only 71% of the Hf and Zr that could have eight bonds keep them. That can halve its permittivity. The other methods are in a less distorted form.", "r²SCAN+rVV10": 32.4, "r²SCAN": 32.7, "PBEsol": 33.8, "LDA": 31.9, "HSE06": 30.8}, {"member": "in quasi-random arrangement 3", "note": "In every method the tetragonal cell has distorted with the cell's own period, and only 57% of the Hf and Zr that could have eight bonds keep them. That can halve its permittivity.", "r²SCAN+rVV10": 27.0, "r²SCAN": 27.6, "PBEsol": 29.2, "LDA": 27.6, "HSE06": 26.8}, {"member": "clustered on neighbouring sites", "note": "In r²SCAN, PBEsol, LDA and HSE06 the tetragonal cell has distorted with the cell's own period, and only 57 to 76% of the Hf and Zr that could have eight bonds keep them. That can halve its permittivity.", "r²SCAN+rVV10": 35.4, "r²SCAN": 36.9, "PBEsol": 30.8, "LDA": 31.5, "HSE06": 31.5}, {"member": "filling adjacent cation planes in turn, normal to the polar phase's a axis", "note": "In r²SCAN and HSE06 the tetragonal cell has distorted with the cell's own period, and only 43 to 52% of the Hf and Zr that could have eight bonds keep them. That can halve its permittivity. The other methods are in a less distorted form.", "r²SCAN+rVV10": 35.0, "r²SCAN": 36.3, "PBEsol": 36.5, "HSE06": 36.0}, {"member": "filling adjacent cation planes in turn, normal to the polar phase's b axis", "r²SCAN+rVV10": 35.1, "r²SCAN": 37.5, "PBEsol": 38.5, "LDA": 31.4, "HSE06": 37.0}, {"member": "filling adjacent cation planes in turn, normal to the polar phase's c axis", "note": "In r²SCAN and HSE06 the tetragonal cell has distorted with the cell's own period, and only 57 to 62% of the Hf and Zr that could have eight bonds keep them. That can halve its permittivity. The other methods are in a less distorted form. In r²SCAN+rVV10 the tetragonal cell would deform if it were wholly free, so its permittivity is only that of a held cell. The other methods weren't tested for that. The tetragonal phase's atoms moved further after its cell was relaxed, which leaves a stress of 0.8 GPa in PBEsol.", "PBEsol": 40.6, "LDA": 44.0, "HSE06": 28.6}]}, {"quantity": "the monoclinic phase's mean static permittivity", "methods_and_checks": ["DFT, for one domain at 0 K, from structures that the learned potential PET-MAD proposed. Each functional has its own relaxations. Against measurements, the static permittivity of stress-free cells in r²SCAN+rVV10 had errors of −31 to +145% (8 values) in HfO2 and its alloys and −11 to +27% (6 values) in ZrO2 and its alloys."], "members": [{"member": "in quasi-random arrangement 1", "r²SCAN+rVV10": 19.5, "r²SCAN": 20.5, "PBEsol": 20.1, "LDA": 18.9, "HSE06": 19.1}, {"member": "in quasi-random arrangement 2", "r²SCAN+rVV10": 18.9, "r²SCAN": 19.4, "PBEsol": 19.8, "LDA": 18.6, "HSE06": 18.8}, {"member": "in quasi-random arrangement 3", "r²SCAN+rVV10": 19.0, "r²SCAN": 19.3, "PBEsol": 19.9, "LDA": 18.9, "HSE06": 18.8}, {"member": "clustered on neighbouring sites", "r²SCAN+rVV10": 18.8, "r²SCAN": 19.6, "PBEsol": 19.4, "LDA": 18.3, "HSE06": 19.5}, {"member": "filling adjacent cation planes in turn, normal to the polar phase's a axis", "r²SCAN+rVV10": 19.1, "r²SCAN": 19.3, "PBEsol": 19.8, "LDA": 19.1, "HSE06": 18.8}, {"member": "filling adjacent cation planes in turn, normal to the polar phase's b axis", "note": "In r²SCAN+rVV10 and r²SCAN the monoclinic cell lies 25 to 26% of the way from the pure phase to the tetragonal phase, so its permittivity can be far from an undistorted one's.", "r²SCAN+rVV10": 18.4, "r²SCAN": 18.7, "PBEsol": 19.0, "LDA": 18.1, "HSE06": 18.0}, {"member": "filling adjacent cation planes in turn, normal to the polar phase's c axis", "note": "In r²SCAN+rVV10, r²SCAN and HSE06 the monoclinic cell lies 26 to 28% of the way from the pure phase to the tetragonal phase, so its permittivity can be far from an undistorted one's.", "r²SCAN+rVV10": 19.0, "r²SCAN": 19.3, "PBEsol": 19.6, "LDA": 18.6, "HSE06": 18.6}], "agreement": {"margin": 0.2, "all methods": {"on_each_member's_sign": {"agree": 7, "disagree": 0}, "on_each_pair's_order": {"agree": 7, "disagree": 5, "too_close_to_tell": 9}}, "r²SCAN against r²SCAN+rVV10": {"on_each_member's_sign": {"agree": 7, "disagree": 0}, "on_each_pair's_order": {"agree": 11, "disagree": 1, "too_close_to_tell": 9}, "mean_difference": 0.486, "mean_absolute_difference_as_percent_of_the_mean_size": 2.6, "mean_absolute_difference_in_changes_between_members_as_percent_of_their_mean_size": 90.0}, "PBEsol against r²SCAN+rVV10": {"on_each_member's_sign": {"agree": 7, "disagree": 0}, "on_each_pair's_order": {"agree": 11, "disagree": 0, "too_close_to_tell": 10}, "mean_difference": 0.7, "mean_absolute_difference_as_percent_of_the_mean_size": 3.7, "mean_absolute_difference_in_changes_between_members_as_percent_of_their_mean_size": 40.0}, "LDA against r²SCAN+rVV10": {"on_each_member's_sign": {"agree": 7, "disagree": 0}, "on_each_pair's_order": {"agree": 9, "disagree": 0, "too_close_to_tell": 12}, "mean_difference": -0.314, "mean_absolute_difference_as_percent_of_the_mean_size": 1.7, "mean_absolute_difference_in_changes_between_members_as_percent_of_their_mean_size": 67.5}, "HSE06 against r²SCAN+rVV10": {"on_each_member's_sign": {"agree": 7, "disagree": 0}, "on_each_pair's_order": {"agree": 10, "too_close_to_tell": 9}, "mean_difference": -0.157, "mean_absolute_difference_as_percent_of_the_mean_size": 1.9, "mean_absolute_difference_in_changes_between_members_as_percent_of_their_mean_size": 102.5}}}]}